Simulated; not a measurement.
{"formula": "Rb2U2VSe6", "space_group": "C2/m", "property": "Bader charges", "method": {"name": "r²SCAN+rVV10, with Bader's analysis of the density", "program": "our DFT code", "known_error": "In our tests on over 100 crystals, our DFT code's and VASP's mean charges of an element differed by 0.01 e in the median, and by about 0.3 e at most, in perchlorates, where our DFT code's match a calculation with all the electrons."}, "notes": ["A Bader charge is not an oxidation state: in a salt it's usually smaller, and in an alloy it also counts how the atoms share the space.", "Our own script averages the atoms' charges, and gives any maximum of the density on a bond between two like atoms of a non-metal or metalloid to those atoms.", "Electrons between the atoms, as in an electride, count as an atom's unless the density has a maximum there.", "The values leave out spin–orbit coupling.", "The remaining notes are on the crystal's structure and ground state.", "A partly filled 5f shell has several states in r²SCAN, and a calculation can end in one that is up to 0.1 eV per atom above the lowest, with another gap and another ranking of the magnetic orders.", "The ground state's moments on uranium are the spins alone, without the orbital moments that spin–orbit coupling brings. The real moments on uranium, and their order, may be quite different, or they may vanish.", "r²SCAN puts the filled 5f levels of uranium too high and the empty ones too low, which can close a gap, and then makes its magnetic order unreliable.", "r²SCAN+rVV10 can give a metal moments that are too large, or that the real one lacks, and can choose the wrong order."], "caution": "The crystal's structure or ground state is in some doubt; see the notes after the results.", "structure": {"cell": {"a": 7.016, "b": 12.023, "c": 8.438, "beta": 106.46}, "sites": [["Rb", "4g", 0, 0.1696, 0], ["U", "4h", 0, 0.3334, 0.5], ["V", "2c", 0, 0, 0.5], ["Se", "4i", 0.2525, 0, 0.311], ["Se", "8j", 0.2254, 0.1587, 0.6917]], "relaxed_in": "r²SCAN+rVV10", "starting_structure": "a calculated one from the Alexandria database"}, "values": {"mean_charges_e": {"Rb": 0.81, "U": 1.93, "V": 1.3, "Se": -1.13}, "mean_basin_volumes_Å3": {"Rb": 29.0, "U": 20.8, "V": 12.5, "Se": 35.9}}, "ground_state": {"method": "r²SCAN+rVV10", "program": "our DFT code", "energy_above_hull_meV_per_atom": 20, "magnetic_order": "ferromagnetic", "kind_of_order_is_decided_in_this_method": false}, "repeats": [{"of": "Bader's analysis", "report": ["The program critic2 divided VASP's r²SCAN+rVV10 density of our DFT code's structure among the atoms by Bader's method.", "Bader charges, in e, as each element's mean: Rb +0.81, U +1.92, V +1.28 and Se −1.12."]}], "notes_on_the_results": {"notes": ["The basins leave out 4% of the cell, where the density is under 0.001 electrons per bohr³.", "The remaining notes are on the crystal's structure and ground state.", "The magnetic order is undecided, since the lowest states are too close to rank with confidence.", "The ground state's bands, in r²SCAN+rVV10, touch or overlap only slightly, and that functional can close a real gap."]}, "run_times": {"this_property": ["Our DFT code, r²SCAN+rVV10 single point with Bader charges (11 atoms, 294 k-points, spin-polarised): 3.1 min on 16 vCPUs (Intel Xeon)."]}}